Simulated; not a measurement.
{"formula": "SrCu2Ge", "space_group": "P6_3/mmc", "property": "electric field gradients and quadrupole couplings", "method": {"name": "r²SCAN", "program": "dft", "known_error": "In our tests on 74 crystals, 83 quadrupole couplings of various elements lay typically 10% from the measured ones, and within 25% four times in five, though small ones can be far off."}, "notes": ["The gradients are for atoms at rest. Vzz is the tensor's principal value of largest size. A coupling is the size of eQVzz/h, for the isotope's tabulated quadrupole moment Q (Stone, IAEA, INDC(NDS)-0833, 2021)."], "caution": "Some of these results are doubtful; see the notes after them.", "values": {"sites": {"Sr": {"Vzz_1e21_V_per_m2": -5.33, "asymmetry": 0.0, "isotope": "87Sr", "quadrupole_coupling_size_MHz": 39.3, "highest_NQR_line_MHz": 6.55}, "Cu": {"Vzz_1e21_V_per_m2": 6.04, "asymmetry": 0.0, "Vzz_axis": "along c", "isotope": "63Cu", "quadrupole_coupling_size_MHz": 32.1, "highest_NQR_line_MHz": 16.1}, "Ge": {"Vzz_1e21_V_per_m2": 3.73, "asymmetry": 0.0, "isotope": "73Ge", "quadrupole_coupling_size_MHz": 17.7, "highest_NQR_line_MHz": 2.95}}}, "structure": {"cell": {"a": 4.209, "c": 10.588}, "sites": [["Sr", "2c", "1/3", "2/3", 0.25], ["Cu", "4f", "1/3", "2/3", 0.5383], ["Ge", "2a", 0, 0, 0]], "relaxed_in": "r²SCAN", "starting_structure": "a calculated one from the Alexandria database"}, "ground_state": {"method": "r²SCAN", "program": "dft", "energy_above_hull_meV_per_atom": 66, "magnetic_order": "none"}, "notes_on_the_results": {"notes": ["By Löwdin's projections, Cu's d orbitals hold 9.75 electrons, and dxy + dx²−y² − (dxz + dyz)/2 − dz² is −0.05, with z along the axis of Vzz. These counts move charge from anions to cations, so they compare only between sites with like neighbours, and to about 0.03 electron. A positive imbalance makes Vzz more positive, but uneven p orbitals, which aren't counted, often outweigh it.", "At Sr and Ge, a coarser mesh of k-points may change the gradient by up to a quarter, or by 0.04 × 10²¹ V/m² where it is small."]}, "run_times": {"this_property": ["r²SCAN single point with electric field gradients (8 atoms, 2,904 k-points): 24 s on 16 vCPUs (Intel Xeon).", "r²SCAN single point with electric field gradients (8 atoms, 1,350 k-points): 43 s on 4 vCPUs (Intel Xeon).", "r²SCAN single point (8 atoms, 720 k-points): 38 s on 4 vCPUs (Intel Xeon).", "Together these used 12 vCPU-minutes."]}}